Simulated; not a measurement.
{"what": "One Xe atom of 6.8 eV hits bare Pt(111), at 45° from the normal, as an ion from a plasma would", "aimed_at": "point 8 of an evenly scattered sequence, travelling at 143° from the x axis", "series": "Other records change one of the energy, the projectile, the angle, the aim and the surface.", "method": "Born–Oppenheimer dynamics on r²SCAN forces from plane-wave PAW DFT in VASP, at a cutoff of 400 eV, with the PAW files Pt and Xe_GW, the Γ point, Gaussian smearing of 0.2 eV and no dipole correction. Our script moved the atoms by velocity Verlet, with a varying time step. The slab was relaxed in r²SCAN, to forces of 0.02 eV/Å, and starts at rest, with no thermal or zero-point motion. The Xe arrives as a neutral atom with 6.8 eV far from the surface, and stands for an ion that has been neutralised on its way in. The atoms at the slab's back are on weak springs, with friction and a mass of at least 16 daltons, so that they take up the shock as a deep solid would. Atoms over 5.5 Å to the side of the first contact have a weaker friction, which takes up what would have spread sideways, unless the projectile has touched them or they're off their sites. Spin-polarised states are tried as atoms come loose, but only for H and for those with two or more unpaired electrons when free, and not always for fast ones, which can be taken out from 1 Å beyond a bond's length. If a trial's state is lower, and the atom or group that gains the moment is loose, that gets the difference back as motion, having been pulled back by too high a state. Otherwise the difference is lost. Whatever comes clear of the slab is taken out of the cell, and its energy is corrected for the rest of its way by calculating it and the slab apart. The run ends 60 fs after the last atom had 1 eV or was on its way out, or at a limit of time or steps. It goes on for up to 510 fs after the hardest collision while a halogen, or a projectile heavier than He, is driven in and most of the energy is potential, since it may then rebound. If a bond has changed, an atom other than H is over 2 Å from its place, or the slab has gained or lost an atom, it's then relaxed with its back held, which is a sudden quench.", "surface": "The slab was cut from the bulk crystal, with 5 atomic layers. The lowest 2 are held at the bulk's places. For this impact it was repeated sideways, to 2.33 times the area. The cell is Pt₁₄₀, over 187 Å², and 9.0 Å thick. Here only 28 atoms count as its back, and the rest are free.", "known_errors": "This is one trajectory, and no yield or mean. The first collision changes smoothly with the aim and the energy, but what leaves and what damage stays can change wholly with a shift of a few tenths of an Å, as a real surface's vibrations would bring. The surface is undamaged, where one under a plasma is soon disordered. The electrons stay in their ground state, so an ion's neutralisation energy and any heating of the electrons are left out. The usual cells' sizes and frictions were tested with the learned potential NEP89 and a ZBL repulsion, on 780 impacts of Ar at 25 to 75 eV on 13 surfaces, against cells of about 800 to 1,500 atoms, which for the amorphous ones were wider but no deeper. The projectile's fate was the same in 97%, and the energy that it kept differed by a mean 0.4% of the impact's. Where either cell lost an atom off its top, both lost as many in about 70%. The counts of broken bonds differed by 28% of their mean. In r²SCAN this method passed our check against measured scattering and trapping of noble gases on Pt and W, which doesn't test damage or sputtering. For Xe of 4 to 14 eV on Pt(111), the 89 of 96 trajectories that left at the measured angles lost a mean 47% of their energy, against 53% measured at 800 K (Rettner, Barker and Bethune, Phys. Rev. Lett. 67, 2183 (1991), read off a later replot). Their mean error was 11% of the loss, and 34% of its larger changes, of which 94% had the right sign. That met the mark that we had set beforehand. Of He atoms of 8, 15 and 25 eV on W(100), in a narrower cell of 64 atoms with the c(2×2) reconstruction, 0 of 32, 4 of 32, 9 of 32 weren't reflected, which a thin slab and a short run overstate, against 1%, 6%, 20% measured (van Gorkum and Kornelsen, Radiat. Eff. 52, 25 (1980)). That met the mark that we had set beforehand.", "depths": "Depths count down from the host's top, which is the highest atom of its own elements in the slab at rest, outside any loose molecule, and are negative above that. Bonds are judged by distance.", "first_atoms_near_the_line_of_flight_in_r²SCAN": [{"atom": "Pt", "depth_Å": 0.0, "off_the_line_by_Å": 1.4, "bonded_to": "9 Pt", "its_shortest_bond_Å": 2.77, "Bader_charge_e": -0.05}, {"atom": "Pt", "depth_Å": 0.0, "off_the_line_by_Å": 1.12, "bonded_to": "9 Pt", "its_shortest_bond_Å": 2.77, "Bader_charge_e": -0.05}, {"atom": "Pt", "depth_Å": 0.0, "off_the_line_by_Å": 1.98, "bonded_to": "9 Pt", "its_shortest_bond_Å": 2.77, "Bader_charge_e": -0.05}, {"atom": "Pt", "depth_Å": 2.33, "off_the_line_by_Å": 1.44, "bonded_to": "12 Pt", "its_shortest_bond_Å": 2.78, "Bader_charge_e": 0.04}], "outcome_in_r²SCAN": "The Xe is reflected, and keeps 3.80 eV (55.9% of its energy). Nothing else leaves within 437 fs. No bond is left broken or new.", "the_trajectory_in_r²SCAN": {"fs": 437, "steps": 87, "the_projectile's_greatest_depth_Å": -1.76, "its_closest_approaches_Å": {"Pt": 2.28}, "what_came_clear": [{"what": "Xe", "through": "the top", "clear_after_fs": 377, "kinetic_energy_far_away_eV": 3.8, "degrees_from_the_normal": 55, "turned_by_degrees": 80, "cost_of_the_rest_of_its_way_when_taken_out_eV": 0.03}], "greatest_kinetic_energy_of_one_of_the_slab's_atoms_eV": {"Pt": {"in_the_trajectory": 0.9, "from_a_head-on_collision_of_two_free_atoms": 6.54}}, "where_the_energy_is_at_the_end_eV": {"the_motion_of_all_that_left": 3.8, "the_motion_of_all_that_stayed": 0.88, "potential_energy": 1.3, "taken_up_by_friction": 0.81, "lost_by_the_total's_error": 0.0}, "some_steps": {"columns": ["fs", "the projectile's depth, Å", "its kinetic energy, eV", "its nearest atom, Å", "the slab's kinetic energy, eV", "the potential energy, eV"], "rows": [[1.3, -4.31, 6.86, "Pt 4.43", 0.0, -0.06], [24.0, -3.8, 6.9, "Pt 3.89", 0.0, -0.1], [44.4, -3.33, 6.92, "Pt 3.47", 0.0, -0.11], [64.8, -2.87, 6.78, "Pt 3.12", 0.0, 0.02], [85.7, -2.42, 6.28, "Pt 2.80", 0.01, 0.51], [107.9, -2.01, 5.01, "Pt 2.46", 0.12, 1.67], [128.4, -1.78, 3.43, "Pt 2.29", 0.64, 2.73], [134.2, -1.76, 3.21, "Pt 2.28", 0.9, 2.69], [191.9, -2.19, 3.77, "Pt 2.67", 1.09, 1.92], [246.3, -2.92, 3.94, "Pt 3.23", 0.82, 1.93], [300.4, -3.69, 3.89, "Pt 4.01", 1.02, 1.66], [354.9, -4.45, 3.85, "Pt 4.49", 1.56, 0.96], [400.8, null, null, null, 1.52, 0.84]]}}, "the_hardest_collision": {"about": "The step with the greatest force on the projectile, before anything had left. Its potential energy counts from the slab at rest and the projectile far away, and is a single point in each method on r²SCAN's structures. ", "fs": 128.4, "depth_Å": -1.78, "nearest_atom": "Pt", "distance_Å": 2.29, "r²SCAN_force_eV_per_Å": 8.1, "the_projectile's_kinetic_energy_eV": 3.43, "potential_energy_eV": {"r²SCAN": 2.73, "r²SCAN+rVV10": 2.39, "PBEsol": 2.1, "RPBE": 3.59}, "the_methods'_spread": "1.49 eV, which is 22% of the impact's energy"}, "starting_structure": {"about": "36 atoms at and beneath the first contact, relaxed in r²SCAN. All places are in Cartesian Å, with x and y from the aim, and z from the host's top. The line of flight crosses x = y = 0 at z = 2.00.", "cell": [[14.422, 2.776, 0.0], [-9.615, 11.102, 0.0], [0.0, 0.0, 23.0]], "atoms": ["Pt 0.88 -1.75 0.00", "Pt -1.52 -0.36 0.00", "Pt 3.29 -3.14 0.00", "Pt -1.52 2.41 0.00", "Pt 3.29 2.41 0.00", "Pt 0.88 -4.53 0.00", "Pt -3.92 1.02 0.00", "Pt 5.69 1.02 0.00", "Pt 3.29 -5.92 0.00", "Pt 0.89 1.02 0.00", "Pt 3.29 -0.37 0.00", "Pt -1.52 -3.14 0.00", "Pt 0.89 3.80 0.00", "Pt -3.92 -1.75 0.00", "Pt 5.69 -1.75 0.00", "Pt -1.52 -5.91 0.00", "Pt 0.09 -0.36 -2.33", "Pt 2.49 -1.75 -2.33", "Pt 2.49 1.02 -2.33", "Pt 0.08 -3.14 -2.33", "Pt 0.08 2.41 -2.33", "Pt -2.32 -1.75 -2.33", "Pt -2.32 1.03 -2.33", "Pt 4.89 -0.36 -2.33", "Pt 2.49 -4.52 -2.33", "Pt 2.49 3.80 -2.33", "Pt 4.89 -3.14 -2.33", "Pt -2.32 -4.52 -2.33", "Pt 4.89 2.41 -2.33", "Pt 0.09 -5.91 -2.33", "Pt 1.69 -0.36 -4.62", "Pt -0.72 -1.75 -4.62", "Pt -0.72 1.03 -4.62", "Pt 1.69 -3.13 -4.62", "Pt 1.69 2.42 -4.62", "Pt 4.09 -1.75 -4.62"]}, "run_times": ["r²SCAN relaxation in VASP (140 atoms): 4,048 s on 32 vCPUs (AMD EPYC).", "single points of a free atom or molecule in VASP, in several spin states (r²SCAN) (1 atoms): 139 s on 16 vCPUs (AMD EPYC).", "a leg of a r²SCAN trajectory in VASP (141 atoms): 11,877 s on 32 vCPUs (Intel Xeon).", "single points in VASP (r²SCAN, r²SCAN+rVV10, PBEsol, RPBE), 2 runs (140 to 141 atoms): 1,136 to 1,139 s each on 32 vCPUs (AMD EPYC, Intel Xeon).", "single points of a free atom or molecule in VASP, in several spin states (r²SCAN, r²SCAN+rVV10, PBEsol, RPBE) (1 atoms): 111 s on 16 vCPUs (AMD EPYC).", "r²SCAN single point in VASP, with Bader's charges by critic2 (140 atoms): 1,088 s on 32 vCPUs (Intel Xeon)."]}